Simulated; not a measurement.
{"formula": "Ca6FeN5", "space_group": "P6_3/mcm", "property": "orbital make-up of the electronic states", "method": {"name": "r²SCAN, with Löwdin's projections of the states", "program": "our DFT code", "known_error": "In our tests on 61 crystals, our DFT code and VASP agreed within 0.05 eV on a centre and 1 point on a share nine times in ten, but another choice of orbitals often changes a share by 10 to 60% of itself, and typically moves a centre by 0.1 eV, or by 0.3 for an early metal's d and 0.7 for a metal's p."}, "notes": ["Our DFT code projects the states on free atoms' orbitals, made orthogonal by Löwdin's method, and our own script averages over energy, so counts and shares are approximate.", "A shell's centre is the mean energy of the middle 80% of its filled states, over all its element's atoms, and its marks are the means around their 10% and 90% points. Its count includes its share of the bonds, so a formally empty shell has one too.", "What a shell has below the lowest energy that is counted, as in the 2s bands of N, O and F, is left out, so its count can be short.", "Energies are from the valence-band top, and states are counted down to −12 eV. A shell may have gaps between its marks, so its centre is a mean and needn't be a level. Weight in a distant band can pull a mark far out, and the centre too.", "The shares of the highest filled and the lowest empty state are means over any states that are degenerate with them. Those within 0.3 eV can differ, since a flatter band nearby can outweigh that state.", "The rest of the states lies in shells that aren't named, such as most elements' outer s, or in no orbital, as between the atoms. Most metals' empty p shells aren't projected on, so their neighbours' counts and shares take in part of that weight.", "The empty d shell of Ca is projected on for the shares, and not for the counts.", "The d shell of Ca is wide enough to take in part of the neighbours' states, so its weight in the filled states can be too high.", "The remaining notes are on the crystal's structure and ground state.", "r²SCAN can choose the wrong magnetic order, or give one to a crystal that really has none."], "caution": "The crystal's structure or ground state is in some doubt; see the notes after the results.", "structure": {"cell": {"a": 6.213, "c": 12.179}, "sites": [["Ca", "12k", 0.3996, 0, 0.1208], ["Fe", "2a", 0, 0, 0.25], ["N", "4d", "1/3", "2/3", 0], ["N", "6g", 0.7122, 0, 0.25]], "relaxed_in": "r²SCAN", "starting_structure": "a calculated one from the Materials Project"}, "values": {"filled_shells": {"Fe 3d": {"electrons_per_atom": 6.3, "centre_eV": -3.54, "lower_mark_eV": -5.2, "upper_mark_eV": -1.2}, "N 2p": {"electrons_per_atom": 4.7, "centre_eV": -2.45, "lower_mark_eV": -4.3, "upper_mark_eV": -1.3}}, "shares_within_0.3_eV_of_the_valence_band_top_percent": {"N 2p": 49, "Fe 3d": 29, "Ca 3d": 16, "the rest": 6}, "shares_within_0.3_eV_of_the_conduction_band_bottom_percent": {"N 2p": 40, "Fe 3d": 32, "Ca 3d": 21, "the rest": 7}, "shares_of_the_highest_filled_state_percent": {"N 2p": 51, "Fe 3d": 29, "Ca 3d": 14, "the rest": 6}, "shares_of_the_lowest_empty_state_percent": {"N 2p": 39, "Fe 3d": 32, "Ca 3d": 22, "the rest": 7}}, "ground_state": {"method": "r²SCAN", "program": "our DFT code", "energy_above_hull_meV_per_atom": 0, "magnetic_order": "antiferromagnetic"}, "notes_on_the_results": {"notes": ["The remaining notes are on the crystal's structure and ground state.", "A distortion to a lower symmetry strains the crystal by up to 0.7% and shifts atoms by up to 0.09 Å, which is averaged out in the structure that is given.", "Without a U, the gap in r²SCAN of a compound with moments on an open d shell can be several times too narrow."]}, "run_times": {"this_property": ["Our DFT code, r²SCAN single point with density of states, 2 runs (48 atoms, 45 k-points, 270-point k-mesh for the density of states, spin-polarised): 4.2 to 4.4 min each on 16 vCPUs (AMD EPYC).", "Of these, the runs added for the analysis of the shells used 67 vCPU-minutes.", "Of these, the runs added for the analysis of the band edges used 71 vCPU-minutes."]}}